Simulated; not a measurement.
{"formula": "Hf3ZnIn2", "space_group": "P4/mmm", "property": "optical response and colour of a metal", "method": {"name": "r²SCAN", "program": "dft", "known_error": "In our tests on 21 metals, its reflectance near 633 nm missed the measured one by 4 percentage points in the median, but by 19 to 28 in copper, TiN and AuAl₂, and in an earlier test by 38 in VN."}, "notes": ["The spectrum is that of independent particles, without local fields or spin–orbit coupling. The free electrons' damping isn't calculated, but taken as 0.1 eV. The transitions between bands are smeared by 0.1 eV, and their lifetimes, which would smooth peaks and dips, are left out.", "A reflectance is a flat surface's at normal incidence, and the colour is that of its mirror reflection in daylight. They and ε are means over polarisations. The film is free-standing and has that mean ε, and the sunlight is AM1.5G. The sphere is far smaller than the wavelength, and a value for a range is a mean over photon energy.", "The lowest plasmon is taken as the first energy at which ε₁ rises through zero with an ε₂ under 2, or under 5 if that zero is sharp. The strongest peak of energy loss can lie far higher. Over 8 eV ε₁ often grazes zero, so the plasmon can be many eV wide, and another zero could have counted. Its energy hasn't been tested against measurement."], "values": {"unscreened_plasma_energy_of_free_electrons_eV": 4.0, "least_unscreened_plasma_energy_over_polarisations_eV": 2.2, "polarisation_of_plasmon_and_onset": "across c", "lowest_plasmon_eV": 14.06, "interband_onset_eV": null, "reflectance_percent": {"450 nm": 46, "550 nm": 46, "633 nm": 48, "650 nm": 48}, "permittivity_at_633_nm": {"ε1": 2.5, "ε2": 16}, "interband_ε2": {"0.5 eV": 73, "0.75 eV": 51, "1 eV": 33, "1.25 eV": 21, "1.5 eV": 20, "2 eV": 16, "3 eV": 16, "5 eV": 11}, "colour_CIELAB": {"L*": 74, "a*": 2, "b*": 0, "C*": 2}, "sunlight_absorbed_by_an_opaque_piece_percent": 45, "daylight_through_a_10_nm_film_percent": 29, "width_of_hyperbolic_range_eV": 0.0, "absorption_of_a_small_sphere_in_water_um2_per_um3": {"400 to 700 nm": 15, "700 to 1350 nm": 6.5}, "mean_interband_ε2_from_800_to_2500_nm": 38}, "structure": {"cell": {"a": 3.08, "c": 12.725}, "sites": [["Hf", "1a", 0, 0, 0], ["Hf", "2g", 0, 0, 0.3532], ["Zn", "1d", 0.5, 0.5, 0.5], ["In", "2h", 0.5, 0.5, 0.1754]], "relaxed_in": "r²SCAN", "starting_structure": "a calculated one from the Alexandria database"}, "ground_state": {"method": "r²SCAN", "program": "dft", "energy_above_hull_meV_per_atom": 30, "magnetic_order": "none"}, "notes_on_the_results": {"notes": ["The free electrons' plasma energy is 4.00 eV (4.6 across c and 2.2 along c). The plasmon is given for light polarised across c, where the crystal conducts best. That polarisation's ε₁ first rises through zero at 1.78 eV, but with an ε₂ of 16 that is too damped to count as a plasmon. The lowest zero that is sharp, or has little loss, is the plasmon at 14.06 eV.", "Up to 8 eV, the mean ε₂ of the transitions between bands has a local peak of 75 at 0.5 eV. For light polarised across c, the ε₂ of the transitions between bands is already over 1 at 0.3 eV, the lowest energy that is looked at, so no onset is given. A clear window, in which it stays under 1 just above the plasmon, is looked for only where the plasmon lies under 5 eV.", "The absorption of a small sphere of it in water has no strong, clear peak between 0.5 and 5 eV, but rises to 48 μm² per μm³ by 5 eV. The sphere's plasmon needs ε₁ near −3.5 and a small ε₂.", "From 3.39 eV to 4.77 eV, ε₁ is negative for one polarisation and positive for another, and that is the widest of several such stretches. But to count as hyperbolic it has to be larger in size than ε₂ in both, and no such range is 0.05 eV wide. Within that stretch it comes nearest at 4.48 eV, where ε is −1.8 + 12i across c and 1.9 + 10i along c."]}, "run_times": {"this_property": ["r²SCAN single point with independent-particle optics (6 atoms, 484 k-points, 242-point k-mesh for the optics, 111 bands, k·p interpolation between the k-points): 78 s on 4 vCPUs (AMD EPYC)."]}}